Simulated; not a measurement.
{"material": "amorphous SiO₂/largely crystalline HfO₂ with an oxide layer of 50% P and 50% U", "family": "dipole layers between amorphous silica and largely crystalline hafnia", "design": {"dopant": "U", "codopant": "P", "share": 50}, "added_cations_1e14_per_cm2": {"P": 3.63, "U": 3.63}, "method": "Learned potentials made this structure. NEP89 quenched the two films, and PET-MAD relaxed them, and then, with every mass set to 25 u, melted the middle of the stack at 5000 K, held it at 3200 K for 4.5 ps, cooled it to 1400 K in 9 ps and then to 100 K, and relaxed it. r²SCAN at 500 eV (PAW, Γ point, dipole correction) then relaxed it for up to 12 steps, towards 0.12 eV/Å. Atoms tagged 0 stayed where the potentials put them, and those tagged 2 moved as one body. The undoped stacks' and crystalline oxides' values were calculated beforehand in the DFT code, with the same PAW files. A threshold shift is the vacuum step of a blank, which is the same stack with a layer of HfO₂, less this stack's. In trials with P alone, no chain of bonds joined the silica to the hafnia in 3 of 16 cells. The shift of such a cell is that of two separate faces with the oxide between them, and not of a bonded gate stack.", "check_against_measurements": "This method missed its check: for six elements, differences between mean shifts were 0.32 V off, where 0.25 was allowed and predicting no change gives 0.44. That supports a large change's direction, and not its size. The other quantities are unchecked. No measured shift was compared for P. No measured shift was compared for U.", "limits": "There is no silicon channel, gate metal or fixed charge, and the layer was put at the interface by hand. The potentials have no explicit long-range electrostatics. PET-MAD's energies favour large dipoles more than r²SCAN's do, so it probably exaggerates differences between layers. The slab's free faces can set its gap. The melt's height is fixed by an assumed volume for each oxide, which the added thickness mostly repeats.", "note": "This is one small glass. Its step scatters from glass to glass by 0.6 to 1.2 V, depending on the layer, so only the mean of many is a prediction. A state's shares are as the DFT code divides it among the atoms, and another division would give other shares.", "zero_of_the_shifts": "The blank only adds HfO₂ to HfO₂, which should shift nothing, yet its vacuum step lies 0.26 ± 0.05 V from that of the stack with no layer, for an unknown cause. So the zero of these shifts is unsure by about that much, and those from the blank were mostly more negative than the measured ones.", "threshold_shift_of_all_cells_V": {"mean": -0.467, "standard_error": 0.073, "cells": 119, "mean_from_the_stack_with_no_layer": -0.19}, "r2SCAN": {"vacuum_step_hafnia_less_silica_eV": 0.016, "slab_gap_eV": 0.833, "highest_filled_state_shares": {"Si": 0.0, "O": 0.96, "Hf": 0.04, "U": 0.0, "P": 0.0}, "lowest_empty_state_shares": {"Si": 0.0, "O": 0.1, "Hf": 0.0, "U": 0.89, "P": 0.0}, "threshold_shift_V": -1.389, "largest_force_left_eV_per_angstrom": 0.082, "dopants": {"P": {"effective_coordination_number": 3.95, "oxygen_bond_angstrom": 1.542, "share_of_its_oxygens_on_Si": 0.06, "share_of_its_oxygens_on_Hf": 0.75}, "U": {"effective_coordination_number": 4.42, "oxygen_bond_angstrom": 2.025, "share_of_its_oxygens_on_Si": 0.16, "share_of_its_oxygens_on_Hf": 0.47}}, "Si_O_Si_bridges": 46, "oxygens_on_one_Si": 4, "O_O_bonds": 0}, "structure_from_the_learned_potentials": {"cell_angstrom": [10.5, 10.5, 30.0], "elements": "Si Si Si O Si O Si O O O O Si Si Si Si O O Si O Si Si O O Si O Si O O Si O O Si O Si O Si Si O Si Si Si O O O O O O O O Si O O O O Si O O O O O O O O O O O O O O O O O O Hf Hf O O O O O O O O O Hf O O O O O O O O Hf O O O Hf O Hf O O Hf O Hf Hf Hf O O O Hf O O Hf Hf O O Hf O O Hf Hf O O O Hf Hf O O Hf Hf O Hf O O O O Hf Hf O O Hf O O O O O U P O U O O O O U O O O O O P O O O O P U O O O O P O", "tags": "101111000111011101011101101001101000010001110000010101001001000001010111211112112111222122212111221211221122222222112222112121111211212112121221111111111111111111111111111111", "positions_angstrom": [[3.174, 7.315, 10.989], [4.583, 10.281, 5.982], [6.126, 7.768, 10.819], [0.755, 0.071, 11.082], [8.18, 8.917, 11.143], [7.254, 3.675, 9.918], [7.96, 3.932, 8.367], [3.571, 0.845, 5.224], [2.392, 4.998, 7.486], [4.982, 2.608, 13.267], [6.03, 6.749, 9.572], [2.015, 5.439, 13.176], [2.43, 1.911, 5.741], [1.812, 9.97, 10.033], [5.75, 2.945, 10.072], [2.847, 0.642, 9.599], [4.439, 0.126, 7.584], [3.82, 3.316, 12.328], [9.932, 1.533, 7.24], [0.857, 2.801, 12.581], [9.812, 0.782, 11.039], [4.696, 7.585, 11.527], [4.771, 2.489, 8.762], [6.35, 1.834, 12.712], [4.606, 3.733, 10.959], [3.667, 1.329, 8.386], [3.161, 6.465, 9.592], [2.744, 3.464, 5.312], [8.448, 7.494, 6.538], [7.374, 7.681, 11.938], [6.293, 0.316, 13.318], [3.612, 7.319, 6.269], [6.807, 9.178, 10.24], [7.721, 10.218, 5.8], [0.664, 5.128, 5.62], [2.115, 6.365, 8.317], [6.062, 6.389, 8.007], [10.189, 2.278, 11.539], [2.249, 4.91, 5.861], [8.604, 1.15, 8.094], [9.87, 1.815, 5.636], [2.433, 2.433, 12.175], [0.871, 9.275, 8.888], [8.771, 10.28, 11.841], [9.361, 3.34, 5.299], [0.924, 1.578, 5.171], [7.606, 2.42, 7.909], [9.434, 7.773, 7.816], [8.337, 8.736, 5.498], [10.37, 7.995, 9.067], [4.711, 6.505, 7.147], [6.185, 1.726, 11.103], [7.852, 10.403, 7.413], [7.63, 2.543, 13.406], [9.651, 4.77, 6.042], [9.295, 4.494, 7.615], [0.701, 6.594, 9.081], [6.132, 10.405, 5.455], [3.072, 6.178, 5.212], [0.846, 4.428, 12.616], [4.128, 8.732, 5.682], [7.008, 7.414, 7.232], [8.808, 6.131, 5.708], [6.715, 4.896, 7.997], [2.352, 7.602, 7.278], [0.092, 0.021, 16.03], [8.712, 0.802, 5.057], [2.643, 8.811, 10.738], [2.51, 1.845, 7.368], [9.088, 0.899, 9.594], [9.441, 8.237, 10.369], [5.985, 5.078, 14.355], [8.701, 1.665, 24.87], [3.528, 6.774, 20.727], [0.712, 1.703, 19.328], [1.737, 3.685, 18.236], [6.939, 0.297, 20.362], [8.67, 3.416, 22.915], [4.742, 5.161, 21.336], [2.287, 4.932, 20.71], [1.016, 8.651, 24.943], [4.201, 7.053, 14.372], [9.452, 8.401, 17.406], [7.475, 4.974, 19.74], [4.825, 5.153, 23.4], [8.704, 8.657, 24.879], [8.668, 10.404, 22.923], [8.418, 6.859, 14.821], [5.945, 3.406, 23.103], [3.455, 1.657, 24.882], [8.674, 6.915, 22.914], [4.188, 8.706, 21.225], [0.7, 6.909, 23.114], [3.737, 3.463, 20.777], [4.13, 3.878, 18.808], [10.066, 5.216, 21.285], [3.456, 8.648, 24.87], [7.414, 6.906, 24.496], [4.624, 1.692, 21.342], [10.081, 5.161, 23.401], [8.381, 5.288, 17.4], [5.595, 1.32, 15.509], [7.409, 3.411, 24.496], [3.422, 6.886, 22.922], [8.498, 6.501, 20.799], [3.468, 0.057, 20.73], [10.081, 8.656, 23.413], [3.415, 10.41, 22.925], [3.416, 3.397, 22.916], [3.454, 5.144, 24.876], [10.081, 1.658, 23.408], [1.014, 1.659, 24.938], [1.011, 5.159, 24.934], [7.412, 10.408, 24.504], [8.839, 10.239, 17.113], [1.629, 10.064, 20.068], [0.693, 3.408, 23.117], [2.166, 10.404, 24.513], [6.265, 8.654, 24.927], [0.694, 10.406, 23.13], [8.168, 3.514, 18.295], [6.411, 6.328, 18.541], [6.26, 5.157, 24.925], [9.825, 6.768, 19.367], [8.701, 5.165, 24.867], [0.68, 5.212, 19.574], [8.815, 10.442, 20.872], [7.365, 3.176, 16.24], [0.514, 6.048, 17.322], [2.164, 6.9, 24.507], [0.399, 8.55, 19.246], [9.745, 8.667, 21.148], [4.824, 1.658, 23.406], [1.779, 7.188, 19.739], [6.262, 1.664, 24.929], [6.616, 2.219, 18.842], [7.28, 7.644, 19.773], [4.832, 8.652, 23.403], [5.504, 3.573, 15.578], [5.94, 10.407, 23.119], [0.758, 7.918, 15.329], [2.165, 3.404, 24.504], [5.946, 6.903, 23.105], [9.973, 3.431, 19.207], [1.732, 5.856, 14.676], [9.745, 10.487, 18.991], [9.678, 4.267, 15.247], [9.032, 2.488, 15.105], [6.348, 0.16, 14.896], [4.778, 0.374, 19.089], [5.856, 6.909, 15.305], [3.654, 3.325, 16.439], [2.224, 6.654, 12.112], [10.016, 1.448, 21.149], [1.524, 9.063, 17.571], [2.488, 7.557, 15.95], [3.42, 4.615, 13.156], [4.121, 7.811, 16.725], [2.282, 2.016, 20.43], [2.555, 10.002, 15.634], [1.688, 1.051, 17.602], [6.263, 0.723, 19.03], [4.666, 6.765, 19.176], [2.976, 5.59, 17.245], [5.93, 9.252, 15.153], [9.231, 1.918, 17.198], [1.504, 10.367, 16.652], [9.624, 6.463, 16.157], [0.318, 2.152, 13.978], [6.878, 7.462, 16.841], [5.677, 5.187, 16.826], [6.975, 10.433, 17.914], [3.12, 4.137, 17.651], [7.902, 0.343, 15.269]]}, "structure_after_r2SCAN": {"cell_angstrom": [10.5, 10.5, 30.0], "elements": "Si Si Si O Si O Si O O O O Si Si Si Si O O Si O Si Si O O Si O Si O O Si O O Si O Si O Si Si O Si Si Si O O O O O O O O Si O O O O Si O O O O O O O O O O O O O O O O O O Hf Hf O O O O O O O O O Hf O O O O O O O O Hf O O O Hf O Hf O O Hf O Hf Hf Hf O O O Hf O O Hf Hf O O Hf O O Hf Hf O O O Hf Hf O O Hf Hf O Hf O O O O Hf Hf O O Hf O O O O O U P O U O O O O U O O O O O P O O O O P U O O O O P O", "tags": "101111000111011101011101101001101000010001110000010101001001000001010111211112112111222122212111221211221122222222112222112121111211212112121221111111111111111111111111111111", "positions_angstrom": [[3.175, 7.335, 10.974], [4.583, 10.281, 5.982], [6.132, 7.777, 10.81], [0.741, 0.068, 11.071], [8.179, 8.924, 11.129], [7.251, 3.67, 9.915], [7.96, 3.932, 8.367], [3.571, 0.845, 5.224], [2.392, 4.998, 7.486], [4.928, 2.593, 13.241], [6.038, 6.753, 9.568], [2.004, 5.442, 13.103], [2.43, 1.911, 5.741], [1.801, 9.984, 10.018], [5.751, 2.935, 10.067], [2.84, 0.656, 9.596], [4.439, 0.126, 7.584], [3.783, 3.304, 12.288], [9.932, 1.533, 7.24], [0.819, 2.825, 12.578], [9.8, 0.78, 11.04], [4.695, 7.605, 11.508], [4.771, 2.489, 8.762], [6.294, 1.81, 12.7], [4.591, 3.711, 10.934], [3.667, 1.329, 8.386], [3.164, 6.465, 9.587], [2.744, 3.464, 5.312], [8.448, 7.494, 6.538], [7.387, 7.679, 11.909], [6.213, 0.295, 13.303], [3.612, 7.319, 6.269], [6.805, 9.19, 10.226], [7.721, 10.218, 5.8], [0.664, 5.128, 5.62], [2.115, 6.365, 8.317], [6.062, 6.389, 8.007], [10.168, 2.276, 11.537], [2.249, 4.91, 5.861], [8.604, 1.15, 8.094], [9.87, 1.815, 5.636], [2.39, 2.43, 12.179], [0.868, 9.298, 8.858], [8.757, 10.283, 11.843], [9.361, 3.34, 5.299], [0.924, 1.578, 5.171], [7.606, 2.42, 7.909], [9.434, 7.773, 7.816], [8.337, 8.736, 5.498], [10.376, 8.015, 9.058], [4.711, 6.505, 7.147], [6.17, 1.707, 11.089], [7.852, 10.403, 7.413], [7.569, 2.515, 13.408], [9.651, 4.77, 6.042], [9.295, 4.494, 7.615], [0.705, 6.61, 9.081], [6.132, 10.405, 5.455], [3.072, 6.178, 5.212], [0.828, 4.451, 12.537], [4.128, 8.732, 5.682], [7.008, 7.414, 7.232], [8.808, 6.131, 5.708], [6.715, 4.896, 7.997], [2.352, 7.602, 7.278], [-0.035, -0.055, 15.986], [8.712, 0.802, 5.057], [2.642, 8.822, 10.697], [2.51, 1.845, 7.368], [9.084, 0.894, 9.591], [9.447, 8.259, 10.356], [5.826, 5.091, 14.359], [8.655, 1.614, 24.856], [3.429, 6.723, 20.735], [0.675, 1.618, 19.315], [1.618, 3.591, 18.192], [6.902, 0.306, 20.306], [8.624, 3.365, 22.902], [4.674, 5.112, 21.306], [2.213, 4.866, 20.668], [0.97, 8.6, 24.93], [4.079, 7.113, 14.392], [9.281, 8.338, 17.366], [7.4, 4.908, 19.761], [4.779, 5.102, 23.386], [8.658, 8.607, 24.866], [8.622, 10.354, 22.91], [8.14, 6.87, 14.889], [5.899, 3.356, 23.09], [3.409, 1.607, 24.868], [8.627, 6.865, 22.901], [4.106, 8.655, 21.199], [0.654, 6.859, 23.101], [3.68, 3.41, 20.772], [4.017, 3.794, 18.762], [10.006, 5.17, 21.252], [3.41, 8.598, 24.856], [7.368, 6.856, 24.482], [4.573, 1.637, 21.319], [10.035, 5.111, 23.388], [8.212, 5.264, 17.401], [5.501, 1.308, 15.49], [7.363, 3.36, 24.482], [3.375, 6.836, 22.908], [8.458, 6.477, 20.812], [3.407, 0.005, 20.727], [10.035, 8.606, 23.399], [3.369, 10.359, 22.912], [3.37, 3.347, 22.902], [3.408, 5.094, 24.862], [10.035, 1.608, 23.394], [0.968, 1.609, 24.925], [0.965, 5.108, 24.92], [7.366, 10.358, 24.49], [8.732, 10.185, 17.104], [1.548, 10.024, 20.025], [0.647, 3.358, 23.104], [2.119, 10.354, 24.5], [6.219, 8.604, 24.914], [0.648, 10.356, 23.116], [8.075, 3.506, 18.354], [6.293, 6.292, 18.623], [6.214, 5.107, 24.912], [9.727, 6.711, 19.32], [8.655, 5.115, 24.853], [0.599, 5.154, 19.556], [8.75, 10.405, 20.872], [7.292, 3.181, 16.172], [0.388, 6.015, 17.249], [2.118, 6.85, 24.493], [0.326, 8.491, 19.257], [9.661, 8.607, 21.114], [4.778, 1.608, 23.392], [1.679, 7.128, 19.739], [6.216, 1.613, 24.915], [6.507, 2.19, 18.756], [7.149, 7.576, 19.851], [4.786, 8.602, 23.39], [5.393, 3.557, 15.554], [5.894, 10.357, 23.106], [0.578, 7.792, 15.275], [2.119, 3.354, 24.491], [5.9, 6.852, 23.092], [9.871, 3.359, 19.192], [1.741, 5.777, 14.634], [9.638, 10.435, 18.951], [9.539, 4.289, 15.211], [8.949, 2.484, 15.109], [6.266, 0.156, 14.885], [4.704, 0.324, 19.076], [5.721, 6.899, 15.383], [3.529, 3.31, 16.375], [2.198, 6.693, 12.087], [9.979, 1.378, 21.117], [1.369, 8.954, 17.522], [2.338, 7.421, 15.928], [3.41, 4.639, 13.06], [3.969, 7.733, 16.744], [2.239, 1.948, 20.396], [2.412, 9.862, 15.582], [1.592, 0.935, 17.55], [6.178, 0.692, 18.99], [4.528, 6.717, 19.161], [2.824, 5.53, 17.258], [5.878, 9.241, 15.158], [9.148, 1.913, 17.12], [1.375, 10.257, 16.603], [9.43, 6.461, 16.174], [0.26, 2.234, 13.994], [6.688, 7.472, 16.962], [5.533, 5.184, 16.8], [6.869, 10.398, 17.866], [2.997, 4.065, 17.625], [7.818, 0.351, 15.247]]}, "run_times": ["melt and quench of 2 cells with the learned potential PET-MAD, 64 runs (174 atoms): 2,369 to 5,615 s each on 4 vCPUs (AMD EPYC, Intel Xeon).", "r²SCAN relaxation, 128 runs (174 atoms): 483 to 8,116 s each on 16 vCPUs (AMD EPYC, Intel Xeon).", "HSE06 single point, 4 runs (174 atoms): 619 to 844 s each on 16 vCPUs (AMD EPYC)."]}